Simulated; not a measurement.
{"material": "amorphous SiO₂/largely crystalline HfO₂ with an oxide layer of 75% Ba and 25% Ti", "family": "dipole layers between amorphous silica and largely crystalline hafnia", "design": {"dopant": "Ba", "codopant": "Ti", "share": 25}, "added_cations_1e14_per_cm2": {"Ba": 5.44, "Ti": 1.81}, "method": "Learned potentials made this structure. NEP89 quenched the two films, and PET-MAD relaxed them, and then, with every mass set to 25 u, melted the middle of the stack at 5000 K, held it at 3200 K for 4.5 ps, cooled it to 1400 K in 9 ps and then to 100 K, and relaxed it. r²SCAN at 500 eV (PAW, Γ point, dipole correction) then relaxed it for up to 12 steps, towards 0.12 eV/Å. Atoms tagged 0 stayed where the potentials put them, and those tagged 2 moved as one body. The undoped stacks' and crystalline oxides' values were calculated beforehand in the DFT code, with the same PAW files. A threshold shift is the vacuum step of a blank, which is the same stack with a layer of HfO₂, less this stack's.", "check_against_measurements": "This method missed its check: for six elements, differences between mean shifts were 0.32 V off, where 0.25 was allowed and predicting no change gives 0.44. That supports a large change's direction, and not its size. The other quantities are unchecked. No measured shift was compared for Ba. Measured with Ti alone, in other stacks: about +0.25 V for 1 nm of its oxide (Maeng et al., Applied Physics Letters 96, 082905, 2010).", "limits": "There is no silicon channel, gate metal or fixed charge, and the layer was put at the interface by hand. The potentials have no explicit long-range electrostatics. PET-MAD's energies favour large dipoles more than r²SCAN's do, so it probably exaggerates differences between layers. The slab's free faces can set its gap. The melt's height is fixed by an assumed volume for each oxide, which the added thickness mostly repeats.", "note": "This is one small glass. Its step scatters from glass to glass by 0.6 to 1.2 V, depending on the layer, so only the mean of many is a prediction. A state's shares are as the DFT code divides it among the atoms, and another division would give other shares.", "zero_of_the_shifts": "The blank only adds HfO₂ to HfO₂, which should shift nothing, yet its vacuum step lies 0.26 ± 0.05 V from that of the stack with no layer, for an unknown cause. So the zero of these shifts is unsure by about that much, and those from the blank were mostly more negative than the measured ones.", "threshold_shift_of_all_cells_V": {"mean": -1.033, "standard_error": 0.081, "cells": 127, "mean_from_the_stack_with_no_layer": -0.768}, "r2SCAN": {"vacuum_step_hafnia_less_silica_eV": 0.235, "slab_gap_eV": 3.873, "highest_filled_state_shares": {"O": 0.93, "Si": 0.0, "Hf": 0.04, "Ba": 0.02, "Ti": 0.0}, "lowest_empty_state_shares": {"O": 0.72, "Si": 0.24, "Hf": 0.0, "Ba": 0.04, "Ti": 0.0}, "threshold_shift_V": -1.525, "largest_force_left_eV_per_angstrom": 0.1, "dopants": {"Ba": {"effective_coordination_number": 5.58, "oxygen_bond_angstrom": 2.69, "share_of_its_oxygens_on_Si": 0.56, "share_of_its_oxygens_on_Hf": 0.48}, "Ti": {"effective_coordination_number": 4.42, "oxygen_bond_angstrom": 1.858, "share_of_its_oxygens_on_Si": 0.1, "share_of_its_oxygens_on_Hf": 0.8}}, "Si_O_Si_bridges": 44, "oxygens_on_one_Si": 8, "O_O_bonds": 0}, "structure_from_the_learned_potentials": {"cell_angstrom": [10.5, 10.5, 29.0], "elements": "O O O Si O Si Si Si Si O O O Si O O Si O O Si O Si O O Si O Si O Si O Si O O O O O Si O O Si O Si O O O O O O Si O O O O O O O Si O Si Si Si Si O Si O O O O O Si O O O O Hf O Hf Hf O O O O O O O O O Hf Hf O O O Hf O Hf O O O O Hf O Hf O O O Hf O Hf Hf O O O O Hf Hf Hf O Hf Hf O Hf O O O Hf Hf Hf O O O Hf O Hf O O O O O O O O Hf O O O Ba O O O Ti Ba O O O Ba Ba Ba O Ti O Ba O O", "tags": "101001111001011111000011000010001111110101010010000100011110101101010100221221221222211121211122222122112111212212211112111122121221112121111222111111111111111111", "positions_angstrom": [[2.652, 5.166, 10.154], [8.64, 5.703, 7.308], [2.17, 9.782, 8.962], [5.654, 4.928, 6.498], [6.681, 10.021, 8.608], [5.402, 0.41, 8.472], [0.326, 3.925, 12.869], [2.965, 5.373, 11.763], [1.546, 4.772, 9.026], [6.353, 4.644, 7.945], [8.553, 8.902, 7.19], [1.797, 10.323, 13.24], [1.719, 0.686, 8.289], [9.095, 2.097, 10.354], [8.391, 7.668, 12.267], [10.039, 0.782, 10.207], [4.402, 9.814, 7.78], [10.302, 0.178, 11.685], [2.967, 1.622, 5.72], [2.766, 3.223, 5.409], [8.082, 9.222, 8.687], [2.188, 3.916, 7.778], [7.831, 7.966, 9.674], [0.553, 0.802, 13.065], [8.873, 7.211, 5.161], [7.969, 4.474, 8.155], [9.904, 9.843, 5.149], [2.728, 4.519, 6.362], [9.507, 4.191, 11.96], [0.227, 0.651, 5.69], [0.451, 7.987, 6.53], [4.494, 1.259, 5.226], [4.95, 2.14, 15.073], [9.258, 10.142, 9.371], [8.28, 4.5, 9.717], [3.372, 8.809, 8.504], [0.958, 1.334, 9.574], [5.89, 7.4, 11.456], [8.563, 2.838, 5.767], [0.929, 2.42, 12.647], [8.208, 5.837, 5.737], [5.106, 0.813, 10.056], [2.876, 1.287, 7.314], [10.031, 0.789, 14.276], [8.455, 3.114, 7.381], [5.592, 3.574, 5.633], [1.47, 5.072, 12.48], [9.53, 8.482, 5.976], [0.432, 0.506, 7.306], [6.58, 5.996, 5.69], [1.726, 0.815, 5.028], [3.217, 7.068, 11.938], [4.114, 5.325, 6.624], [0.811, 6.047, 8.317], [7.326, 1.817, 5.352], [7.337, 8.198, 11.22], [5.798, 1.3, 12.692], [5.604, 0.196, 11.515], [4.393, 8.033, 11.313], [1.43, 6.865, 7.065], [6.324, 1.824, 14.231], [1.761, 5.754, 5.914], [9.452, 3.66, 10.433], [0.372, 3.955, 9.749], [8.563, 4.352, 5.081], [4.123, 4.643, 12.514], [5.712, 1.647, 7.465], [4.127, 8.142, 9.744], [5.797, 2.002, 5.894], [6.972, 9.804, 11.404], [2.737, 7.598, 7.695], [9.898, 2.016, 5.386], [8.192, 3.035, 22.159], [9.665, 10.034, 23.543], [10.456, 4.082, 14.416], [9.667, 3.034, 23.544], [1.828, 8.284, 22.44], [6.91, 8.262, 20.345], [0.461, 4.782, 23.911], [2.941, 6.534, 22.156], [5.854, 8.02, 14.75], [5.662, 6.536, 21.962], [8.52, 1.285, 23.972], [3.269, 4.784, 23.97], [8.19, 6.537, 22.16], [9.969, 1.609, 19.018], [5.772, 3.048, 19.715], [2.985, 8.442, 18.502], [0.46, 8.285, 23.914], [2.56, 1.239, 16.257], [5.661, 10.034, 21.962], [5.609, 9.868, 19.837], [4.675, 2.249, 18.258], [0.423, 6.496, 19.883], [0.414, 3.033, 21.956], [5.709, 1.284, 23.919], [2.943, 3.034, 22.155], [8.52, 8.286, 23.972], [4.415, 3.033, 23.546], [1.688, 1.306, 20.323], [7.078, 1.285, 22.447], [3.268, 1.285, 23.969], [9.728, 4.575, 19.732], [1.844, 3.153, 18.317], [7.08, 4.785, 22.446], [6.223, 9.171, 18.065], [5.359, 6.42, 19.861], [0.288, 10.272, 19.7], [0.412, 10.033, 21.957], [6.92, 4.771, 20.31], [0.412, 6.535, 21.957], [8.521, 4.787, 23.971], [5.717, 7.484, 16.625], [7.076, 8.286, 22.449], [1.83, 4.783, 22.44], [9.114, 9.6, 18.875], [2.83, 5.028, 18.149], [2.826, 1.328, 18.12], [4.202, 6.596, 18.11], [4.412, 10.034, 23.547], [7.875, 7.912, 16.722], [6.716, 6.506, 18.395], [3.864, 10.326, 19.039], [5.745, 3.626, 16.405], [1.829, 1.285, 22.44], [9.666, 6.535, 23.543], [6.53, 1.219, 20.275], [5.71, 4.784, 23.916], [6.081, 5.508, 15.944], [4.413, 6.533, 23.546], [5.664, 3.033, 21.962], [8.207, 5.125, 18.556], [9.19, 6.923, 19.014], [3.941, 4.235, 16.701], [3.268, 8.284, 23.968], [1.282, 8.36, 20.306], [0.46, 1.285, 23.911], [4.276, 8.144, 20.103], [1.702, 4.892, 20.273], [7.142, 0.693, 14.978], [0.538, 3.033, 19.843], [2.94, 10.035, 22.156], [8.189, 10.035, 22.159], [5.708, 8.284, 23.921], [0.585, 7.987, 12.537], [1.668, 6.763, 18.355], [1.589, 5.175, 16.359], [3.872, 8.586, 16.739], [10.494, 5.525, 15.689], [9.278, 2.019, 16.325], [9.205, 4.837, 16.836], [1.523, 10.009, 18.198], [7.03, 3.273, 14.518], [3.917, 10.058, 14.775], [2.686, 3.283, 14.77], [8.315, 9.055, 14.592], [7.012, 3.455, 18.016], [7.931, 8.314, 18.484], [4.373, 4.608, 19.678], [6.562, 5.642, 13.448], [10.344, 7.018, 14.734], [4.461, 9.549, 11.945]]}, "structure_after_r2SCAN": {"cell_angstrom": [10.5, 10.5, 29.0], "elements": "O O O Si O Si Si Si Si O O O Si O O Si O O Si O Si O O Si O Si O Si O Si O O O O O Si O O Si O Si O O O O O O Si O O O O O O O Si O Si Si Si Si O Si O O O O O Si O O O O Hf O Hf Hf O O O O O O O O O Hf Hf O O O Hf O Hf O O O O Hf O Hf O O O Hf O Hf Hf O O O O Hf Hf Hf O Hf Hf O Hf O O O Hf Hf Hf O O O Hf O Hf O O O O O O O O Hf O O O Ba O O O Ti Ba O O O Ba Ba Ba O Ti O Ba O O", "tags": "101001111001011111000011000010001111110101010010000100011110101101010100221221221222211121211122222122112111212212211112111122121221112121111222111111111111111111", "positions_angstrom": [[2.646, 5.124, 10.15], [8.64, 5.703, 7.308], [2.19, 9.784, 8.943], [5.654, 4.928, 6.498], [6.681, 10.021, 8.608], [5.395, 0.394, 8.462], [0.308, 3.862, 12.861], [2.954, 5.306, 11.767], [1.537, 4.76, 9.027], [6.353, 4.644, 7.945], [8.553, 8.902, 7.19], [1.772, 10.274, 13.222], [1.719, 0.686, 8.289], [9.087, 2.076, 10.33], [8.39, 7.627, 12.241], [10.033, 0.762, 10.203], [4.414, 9.795, 7.738], [10.285, 0.124, 11.658], [2.967, 1.622, 5.72], [2.766, 3.223, 5.409], [8.082, 9.222, 8.687], [2.188, 3.916, 7.778], [7.823, 7.95, 9.649], [0.521, 0.745, 13.046], [8.873, 7.211, 5.161], [7.969, 4.474, 8.155], [9.904, 9.843, 5.149], [2.728, 4.519, 6.362], [9.497, 4.161, 11.947], [0.227, 0.651, 5.69], [0.451, 7.987, 6.53], [4.494, 1.259, 5.226], [4.9, 2.049, 15.02], [9.263, 10.138, 9.339], [8.27, 4.485, 9.713], [3.389, 8.805, 8.496], [0.957, 1.324, 9.57], [5.886, 7.333, 11.421], [8.563, 2.838, 5.767], [0.888, 2.356, 12.597], [8.208, 5.837, 5.737], [5.057, 0.766, 10.034], [2.876, 1.287, 7.314], [9.987, 0.733, 14.243], [8.455, 3.114, 7.381], [5.592, 3.574, 5.633], [1.454, 5.006, 12.46], [9.53, 8.482, 5.976], [0.432, 0.506, 7.306], [6.58, 5.996, 5.69], [1.726, 0.815, 5.028], [3.216, 7.001, 11.908], [4.114, 5.325, 6.624], [0.811, 6.047, 8.317], [7.326, 1.817, 5.352], [7.325, 8.149, 11.205], [5.757, 1.259, 12.634], [5.564, 0.136, 11.491], [4.394, 7.966, 11.299], [1.43, 6.865, 7.065], [6.275, 1.73, 14.194], [1.761, 5.754, 5.914], [9.442, 3.636, 10.423], [0.346, 3.941, 9.709], [8.563, 4.352, 5.081], [4.107, 4.571, 12.513], [5.712, 1.647, 7.465], [4.131, 8.121, 9.729], [5.797, 2.002, 5.894], [6.933, 9.749, 11.368], [2.737, 7.598, 7.695], [9.898, 2.016, 5.386], [8.169, 2.895, 22.122], [9.643, 9.894, 23.506], [10.427, 3.99, 14.4], [9.645, 2.894, 23.506], [1.806, 8.144, 22.403], [6.909, 8.122, 20.299], [0.439, 4.642, 23.874], [2.919, 6.394, 22.119], [5.858, 7.862, 14.711], [5.64, 6.396, 21.925], [8.498, 1.145, 23.935], [3.247, 4.644, 23.933], [8.168, 6.397, 22.122], [9.983, 1.468, 18.956], [5.775, 2.909, 19.672], [2.978, 8.31, 18.472], [0.438, 8.145, 23.877], [2.573, 1.088, 16.226], [5.639, 9.894, 21.925], [5.604, 9.73, 19.804], [4.684, 2.137, 18.187], [0.412, 6.361, 19.847], [0.392, 2.893, 21.918], [5.687, 1.144, 23.882], [2.921, 2.894, 22.118], [8.498, 8.146, 23.935], [4.393, 2.893, 23.509], [1.683, 1.164, 20.276], [7.056, 1.145, 22.41], [3.246, 1.145, 23.932], [9.725, 4.428, 19.666], [1.85, 3.015, 18.28], [7.058, 4.645, 22.408], [6.224, 9.045, 18.021], [5.353, 6.286, 19.831], [0.29, 10.129, 19.669], [0.39, 9.893, 21.919], [6.913, 4.634, 20.263], [0.39, 6.394, 21.92], [8.499, 4.647, 23.934], [5.704, 7.348, 16.598], [7.054, 8.145, 22.412], [1.808, 4.642, 22.403], [9.112, 9.459, 18.849], [2.814, 4.903, 18.134], [2.82, 1.191, 18.09], [4.19, 6.461, 18.092], [4.39, 9.894, 23.509], [7.873, 7.774, 16.68], [6.706, 6.382, 18.359], [3.883, 10.196, 18.975], [5.673, 3.482, 16.403], [1.807, 1.144, 22.402], [9.644, 6.394, 23.506], [6.515, 1.082, 20.228], [5.688, 4.643, 23.879], [6.038, 5.363, 15.941], [4.391, 6.393, 23.509], [5.642, 2.893, 21.924], [8.196, 4.997, 18.524], [9.182, 6.779, 18.972], [3.879, 4.112, 16.653], [3.246, 8.144, 23.931], [1.28, 8.224, 20.266], [0.438, 1.145, 23.874], [4.276, 8.017, 20.067], [1.688, 4.754, 20.227], [7.045, 0.546, 14.907], [0.535, 2.894, 19.801], [2.918, 9.894, 22.119], [8.167, 9.895, 22.122], [5.686, 8.144, 23.884], [0.592, 7.924, 12.551], [1.655, 6.632, 18.324], [1.542, 5.074, 16.332], [3.866, 8.44, 16.699], [10.456, 5.433, 15.676], [9.132, 1.935, 16.311], [9.16, 4.715, 16.787], [1.522, 9.867, 18.167], [7.028, 3.142, 14.515], [3.916, 9.936, 14.764], [2.611, 3.142, 14.774], [8.326, 8.957, 14.597], [7.003, 3.32, 17.974], [7.925, 8.179, 18.454], [4.371, 4.464, 19.631], [6.565, 5.546, 13.466], [10.319, 6.914, 14.687], [4.435, 9.482, 11.927]]}, "run_times": ["melt and quench of 2 cells with the learned potential PET-MAD, 64 runs (162 atoms): 2,388 to 5,431 s each on 4 vCPUs (AMD EPYC, Intel Xeon).", "r²SCAN relaxation, 127 runs (162 atoms): 102 to 823 s each on 16 vCPUs (AMD EPYC, Intel Xeon).", "HSE06 single point, 4 runs (162 atoms): 502 to 1,070 s each on 16 vCPUs (AMD EPYC, Intel Xeon)."]}